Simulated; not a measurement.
{"formula": "Rb6BrF5", "space_group": "C2/m", "property": "orbital make-up of the electronic states", "method": {"name": "r²SCAN+rVV10, with Löwdin's projections of the states", "program": "our DFT code", "known_error": "In our tests on 61 crystals, our DFT code and VASP agreed within 0.05 eV on a centre and 1 point on a share nine times in ten, but another choice of orbitals often changes a share by 10 to 60% of itself, and typically moves a centre by 0.1 eV, or by 0.3 for an early metal's d and 0.7 for a metal's p."}, "notes": ["Our DFT code projects the states on free atoms' orbitals, made orthogonal by Löwdin's method, and our own script averages over energy, so counts and shares are approximate.", "A shell's centre is the mean energy of the middle 80% of its filled states, over all its element's atoms, and its marks are the means around their 10% and 90% points. Its count includes its share of the bonds, so a formally empty shell has one too.", "What a shell has below the lowest energy that is counted, as in the 2s bands of N, O and F, is left out, so its count can be short.", "Energies are from the valence-band top, and states are counted down to −12 eV, or −17 for Rb 4p. A shell may have gaps between its marks, so its centre is a mean and needn't be a level. Weight in a distant band can pull a mark far out, and the centre too.", "The shares of the highest filled and the lowest empty state are means over any states that are degenerate with them. Those within 0.3 eV can differ, since a flatter band nearby can outweigh that state.", "These states are calculated without spin–orbit coupling, which would split Br 4p and Rb 4p.", "The remaining notes are on the crystal's structure and ground state.", "The gap of a halide in r²SCAN+rVV10 is typically 25 to 35% too narrow, by our tests."], "caution": "Some of these results are doubtful; see the notes after them.", "values": {"filled_shells": {"Rb 4p": {"electrons_per_atom": 6.0, "centre_eV": -8.16, "lower_mark_eV": -8.5, "upper_mark_eV": -7.9}, "Br 4p": {"electrons_per_atom": 5.8, "centre_eV": -0.13, "lower_mark_eV": -0.7, "upper_mark_eV": 0.0}, "F 2p": {"electrons_per_atom": 5.8, "centre_eV": -0.94, "lower_mark_eV": -1.2, "upper_mark_eV": -0.8}}, "shares_within_0.3_eV_of_the_valence_band_top_percent": {"Br 4p": 85, "F 2p": 10, "the rest": 5}, "shares_within_0.3_eV_of_the_conduction_band_bottom_percent": {"F 2p": 1, "the rest": 99}, "shares_of_the_highest_filled_state_percent": {"Br 4p": 82, "F 2p": 15, "the rest": 4}, "shares_of_the_lowest_empty_state_percent": {"the rest": 100}}, "structure": {"cell": {"a": 7.187, "b": 12.334, "c": 7.127, "beta": 110.05}, "sites": [["Rb", "4i", 0.2717, 0, 0.7232], ["Rb", "8j", 0.2206, 0.3138, 0.7403], ["Br", "2a", 0, 0, 0], ["F", "2d", 0, 0.5, 0.5], ["F", "4g", 0, 0.3306, 0], ["F", "4h", 0, 0.159, 0.5]], "relaxed_in": "r²SCAN+rVV10", "starting_structure": "a calculated one from the Alexandria database"}, "ground_state": {"method": "r²SCAN+rVV10", "program": "our DFT code", "energy_above_hull_meV_per_atom": 56, "magnetic_order": "none"}, "notes_on_the_results": {"notes": ["The highest energy at which Rb 4p holds most of the states is −7.75 eV, and the next band begins 6.40 eV above that.", "The rest of the states lies in shells that aren't named, such as most elements' outer s, or in no orbital, as between the atoms. At the conduction-band bottom it is so large that the named shells are a poor description. Most metals' empty p shells aren't projected on, so their neighbours' counts and shares take in part of that weight."]}, "run_times": {"this_property": ["Our DFT code, r²SCAN+rVV10 single point with density of states (12 atoms, 100 k-points, 900-point k-mesh for the density of states): 19 s on 16 vCPUs (AMD EPYC)."]}}